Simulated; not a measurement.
{"formula": "Ta2Ir2InSb", "space_group": "I-42d", "property": "lattice thermal conductivity", "of": {"temperature_K": 600}, "method": {"name": "the phonons' Boltzmann equation with three-phonon, four-phonon and isotope scattering, and wave-like tunnelling between branches, on forces from r²SCAN", "program": "The DFT code, phono3py 4.13 and FourPhonon 1.3, with our own scripts for the force constants", "known_error": "In our test of r²SCAN near 300 K on 44 crystals that are bonded in three dimensions, it lay typically 13% above single crystals' measured values and 50% above polycrystals', and one in ten was off by a factor of 2."}, "notes": ["The crystal is taken as perfectly ordered, and any mixing of its elements on one kind of site, as in a solid solution, would usually lower the conductivity, and greatly if their masses differ widely.", "The conductivity is a mean over directions, for the perfect lattice as it is at 0 K, whether or not that survives to this temperature.", "The force constants were fitted to the forces in 118 randomly displaced supercells, with Born charges found by perturbation theory with r²SCAN.", "The strongest bonds set the cubic forces' share, which says little of a loosely held atom.", "The carriers' medians are weighted by the heat that each mode carries, and that of the free path needn't be the product of the other two. These medians follow whichever modes still carry the heat, so more scattering can raise them.", "Branches are counted from the lowest at each wavevector.", "The phonons' mesh has 810 wavevectors, and a listed mode's share of the heat is that of all its equivalent wavevectors together. The modes nearest Γ also stand for the longer waves that the mesh misses, so their shares, and those of the lowest frequencies, depend on the mesh.", "Tunnelling between branches is in the conductivity, and is left out of the shares of the heat and of the medians.", "Wavevectors q are in the reciprocal axes of the conventional cell.", "The values leave out spin–orbit coupling.", "The remaining notes are on the crystal's structure and ground state.", "In an intermetallic compound, boride, carbide or silicide of a transition metal, the gap in r²SCAN can be too wide as well as too narrow."], "values": {"conductivity_W_per_m_K": 7.8, "conductivity_by_axis_W_per_m_K": {"a": 8.1, "b": 8.1, "c": 7.3}, "isotopically_pure_conductivity_W_per_m_K": 7.8, "conductivity_in_100_nm_grains_W_per_m_K": 5.2, "conductivity_by_axis_within_one_100_nm_grain_W_per_m_K": {"a": 5.4, "b": 5.4, "c": 4.9}, "frequency_below_which_heat_is_carried_in_100_nm_grains_cm-1": {"50%": 81, "90%": 138}, "percent_of_heat_by_the_lowest_three_branches_in_100_nm_grains": 54, "lattice_thermal_diffusivity_mm2_per_s": 3.8, "isochoric_heat_capacity_MJ_per_m3_K": 2.07, "heat_carriers": {"median_free_path_nm": 34, "median_speed_km_per_s": 2.3, "median_lifetime_ps": 11, "percent_of_heat_capacity_that_carries_half_the_heat": 1.8}, "frequency_below_which_heat_is_carried_cm-1": {"50%": 65, "90%": 128}, "percent_of_heat_by_frequency_cm-1": {"0 to 20": 8, "20 to 40": 24, "40 to 60": 14, "60 to 80": 15, "80 to 100": 18, "100 to 120": 10, "120 to 140": 6, "140 to 160": 3, "over 160": 3}, "percent_of_heat_by_branch": {"1": 23, "2": 17, "3": 26, "4": 4, "5": 3, "6": 4, "7 to 36": 23}, "modes_that_carry_the_most_heat": [{"branch": 3, "at": "q = (1/9, 0, 0)", "equivalent_wavevectors": 4, "frequency_cm-1": 27, "speed_km_per_s": 4.5, "lifetime_ps": 110, "percent_of_heat": 4.9}, {"branch": 1, "at": "q = (1/9, 0, 1/5)", "equivalent_wavevectors": 8, "frequency_cm-1": 18, "speed_km_per_s": 2.3, "lifetime_ps": 140, "percent_of_heat": 2.5}, {"branch": 3, "at": "q = (1/9, 0, 1/5)", "equivalent_wavevectors": 8, "frequency_cm-1": 37, "speed_km_per_s": 4.6, "lifetime_ps": 33, "percent_of_heat": 2.5}, {"branch": 3, "at": "q = (0, 0, 1/5)", "equivalent_wavevectors": 2, "frequency_cm-1": 25, "speed_km_per_s": 4.5, "lifetime_ps": 120, "percent_of_heat": 2.3}, {"branch": 1, "at": "q = (1/9, 0, 0)", "equivalent_wavevectors": 4, "frequency_cm-1": 15, "speed_km_per_s": 2.5, "lifetime_ps": 110, "percent_of_heat": 1.5}, {"branch": 2, "at": "q = (1/9, 0, 0)", "equivalent_wavevectors": 4, "frequency_cm-1": 15, "speed_km_per_s": 2.5, "lifetime_ps": 110, "percent_of_heat": 1.5}, {"branch": 2, "at": "q = (1/9, 0, 1/5)", "equivalent_wavevectors": 8, "frequency_cm-1": 20, "speed_km_per_s": 2.5, "lifetime_ps": 63, "percent_of_heat": 1.4}, {"branch": 1, "at": "q = (1/9, 1/9, 0)", "equivalent_wavevectors": 4, "frequency_cm-1": 19, "speed_km_per_s": 2.3, "lifetime_ps": 140, "percent_of_heat": 1.3}], "heat_capacity_weighted_anharmonic_linewidth_percent_of_frequency": 0.79, "cubic_forces_at_classical_thermal_displacements_percent_of_harmonic": 17, "four_phonon_percent_of_heat_carrying_phonons_scattering": 7, "tunnelling_percent_of_conductivity": 5}, "structure": {"cell": {"a": 6.189, "c": 12.402}, "sites": [["Ta", "8c", 0, 0, 0.2462], ["Ir", "8d", 0.2588, 0.25, 0.125], ["In", "4a", 0, 0, 0], ["Sb", "4b", 0, 0, 0.5]], "relaxed_in": "r²SCAN", "starting_structure": "a calculated one from the Open Quantum Materials Database"}, "ground_state": {"method": "r²SCAN", "program": "dft", "energy_above_hull_meV_per_atom": 0, "magnetic_order": "none"}, "notes_on_the_results": {"notes": ["The conductivity would be 9% higher without four-phonon scattering, and 1% lower in the relaxation-time approximation.", "Our own correction for the longest sound waves, which phono3py's mesh samples poorly, gives 9% of the conductivity.", "The grains' walls are taken to scatter every phonon. The conductivity in grains includes 0.40 W/(m K) of tunnelling, which was calculated again with the walls' scattering added to the modes' widths. The values by axis within one grain include tunnelling.", "Tunnelling isn't calculated again for the mean values without four-phonon scattering and with one isotope of each element, but is held at 0.40 W/(m K).", "By the fitted force constants, the lowest optical mode at Γ is 97 cm⁻¹, with 53% of its kinetic energy on Ir, 29% on Sb and 11% on Ta; and the lowest mode of the waves that double the cell, at the zone-boundary point q = (0, 0, 1), is 62 cm⁻¹, moving the atoms mostly perpendicular to c, with 42% of its kinetic energy on Ir, 30% on Ta, 14% on In and 14% on Sb. A mode can be low because its atoms are heavy, so these shares needn't show which atom is held most loosely.", "A separate calculation of its harmonic spectrum, by frozen waves, found no imaginary mode at its own wavevectors."]}, "run_times": {"this_property": ["Drawing of randomly displaced supercells: 2 s on 4 vCPUs (AMD EPYC).", "r²SCAN single point, 112 runs: from 9 s (36 atoms, 12 k-points) to 72 s (60 atoms, 16 k-points) on 16 vCPUs (AMD EPYC), summing to 37 min.", "r²SCAN single point, 10 runs (36 atoms, 9 k-points): 26 to 31 s each on 4 vCPUs (AMD EPYC), summing to 4.7 min.", "r²SCAN DFPT permittivity and Born charges with their ground state (12 atoms, 5×5×5 k-mesh, further k-points of its own for the field's response): 64 s on 16 vCPUs (AMD EPYC).", "phono3py and FourPhonon, phonon Boltzmann transport with three-phonon scattering and randomly sampled four-phonon processes, after a fit of force constants to given forces (12 atoms, 810 three-phonon q-points): 5.2 min on 16 vCPUs (Intel Xeon).", "Together these used 12 vCPU-hours."]}}